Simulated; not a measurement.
{"formula": "Eu3TaAs3O", "space_group": "Pnma", "property": "band gap", "method": {"name": "HSE06, without phonons or spin–orbit coupling", "program": "our DFT code", "known_error": "In our tests on three rock-salt chalcogenides of divalent europium, HSE06's gap was 1 to 1.5 eV narrower than the measured one, and we have no test on its other compounds."}, "notes": ["The least direct gap is taken within one spin.", "With divalent europium this gap depends on the code: VASP's is usually about 0.3 eV narrower than our DFT code's.", "HSE06's band edges were sought on its k-mesh, at points where the ground state's bands lie at or near their edges, and where its own levels pointed to a narrower gap. So a place that symmetry doesn't fix is usually taken from those bands, and is only rough.", "HSE06 with spin–orbit coupling isn't set up here for magnets.", "Spin–orbit coupling, which is left out, may change this gap.", "Coordinates of k are in the reciprocal axes of the conventional cell.", "The remaining notes are on the crystal's structure and ground state.", "r²SCAN can make the volume of a compound of divalent Eu 5% too small."], "caution": "The crystal's structure or ground state is in some doubt; see the notes after the results.", "structure": {"cell": {"a": 6.182, "b": 10.509, "c": 12.526}, "sites": [["Eu", "4c", 0.2343, 0.25, 0.128], ["Eu", "8d", 0.25, 0.5408, 0.3739], ["Ta", "4c", 0.1608, 0.25, 0.5532], ["As", "4c", 0.2373, 0.25, 0.3626], ["As", "8d", 0.2409, 0.5399, 0.1259], ["O", "4c", 0.3552, 0.25, 0.9414]], "relaxed_in": "r²SCAN+rVV10", "starting_structure": "a measured one from the Crystallography Open Database"}, "values": {"band_gap_eV": 0.55, "gap_type": "indirect", "valence_top_at": "Γ", "conduction_bottom_at": "near k = (0, 0.39, 0.06)", "least_direct_gap_eV": 0.62, "least_direct_gap_at": "near k = (0, 0.39, 0.06)", "band_gap_with_spin_orbit_eV": null}, "ground_state": {"method": "r²SCAN+rVV10", "program": "our DFT code", "energy_above_hull_meV_per_atom": 0, "band_gap_eV": 0.0, "band_gap_with_spin_orbit_eV": 0.0, "magnetic_order": "ferromagnetic"}, "notes_on_the_results": {"notes": ["At their nearest, the two edges' k-points lie 0.23 Å⁻¹ apart.", "Both edges belong to the majority spin.", "The structure was relaxed as a metal's, since r²SCAN+rVV10 leaves it no gap.", "The remaining notes are on the crystal's structure and ground state.", "Its volume ends 5% smaller than in the measured structure from which it began, which is beyond the usual error.", "r²SCAN puts europium's filled 4f states too high, which often closes a gap, and then makes its magnetic order unreliable. In that functional the crystal's electrons nearly fill whole bands, so the real one may well be a semiconductor.", "Spin–orbit coupling takes the ground state's density of states at the Fermi level from 0.14 to 0.39 per eV per atom.", "r²SCAN+rVV10 can choose the wrong magnetic order in a metal."]}, "run_times": {"this_property": ["Our DFT code, HSE06 single point with band energies, 4 runs (32 atoms, 8 k-points, spin-polarised): from 78 s (bands at 6 k-points) to 4.2 min (bands at 7 k-points) on 32 vCPUs, summing to 12 min.", "Our DFT code, PBEsol+U single point, 2 runs (32 atoms, 4 k-points, spin-polarised): 25 s each on 4 vCPUs (Intel Xeon).", "Our DFT code, PBEsol+U search for the lowest filling of the orbitals (32 atoms, 4 k-points, spin-polarised, light settings): 99 s on 4 vCPUs (Intel Xeon).", "Together these used 6.4 vCPU-hours."]}}